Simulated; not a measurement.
{"material": "amorphous Nb₀.₆Hf₀.₄O₂.₃ on GaN", "family": "amorphous insulators on GaN and silicon carbide", "design": {"channel": "GaN", "host": "Nb", "guest": "Hf", "share": 0.4, "nitrogen": 0}, "what": "band alignment of amorphous Nb₀.₆Hf₀.₄O₂.₃ on GaN(0001)", "method": "The line-up is the mean of 10 stacks in r²SCAN, and the insulator's edges are the median of 6 vibrating cells in dielectric-dependent PBE0. All were quenched with the learned potential PET-MAD. The channel's edges are HSE06's, with spin–orbit coupling. The code is our DFT code, but for the channel's lattice and spin–orbit shift and the permittivity, which are VASP's. The interfaces are abrupt, with no interlayer. A stack has a gap if r²SCAN gives it over 0.3 eV at its one k-point. The others are averaged in, and the barriers are unsound if they are the majority. The optical permittivity is from r²SCAN in VASP.", "check_against_measurements": {"summary": "Barriers for holes were compared with 18 photoemission values from three groups, mostly of simple oxides on GaN. A change of insulator within one group's values was 0.63 eV off, against 1.03 eV for predicting no change, but among the metal oxides alone it was hardly better than predicting no change. Barriers for electrons failed the same check (1.6 eV off, no better than no change), and oxynitrides, the interface's own dipole and the other properties are unchecked.", "properties": {"barrier for holes": {"bar": "missed, with an error in a change of 0.63 eV, where 0.5 was allowed and predicting no change gives 1.03", "least_change_taken_as_resolved": "0.65 eV"}}, "failed": {"barrier for electrons": "an error in a change of 1.63 eV, against a bar of 0.50 and 1.60 for predicting no change"}}, "known_limit": "Against 12 measured cases on GaN and SiC, ten of this method's conduction edges were within about 0.8 eV, as often high as low. MgO's was about 3 eV too low, and that of an oxide of Al and Ti 1.5 eV too high. So a change in the barrier for electrons between insulators was no better than predicting none.", "caveats": ["By our own rule, a cell is partly crystallised if its cations' strongest Bragg peak is over half a perfect crystal's. Glassy ones have 0.15 to 0.4 of it, and some lie between.", "The hybrid's gaps of these glasses can miss those of real films by about 2 eV either way. Silica's is 9.9 eV against a measured 8.9 (Afanas'ev and Stesmans, 2000), and MgO's barriers on GaN are 2.3 eV for holes and 0.1 for electrons, against a measured 1.2 and 2.8 (Supardan and colleagues, 2019)."], "percent_of_stacks_with_a_gap": 100.0, "channel_gap_ev": 3.154, "values": {"electron_barrier_ev": 0.88, "hole_barrier_ev": 1.176, "insulator_gap_ev": 5.21}, "standard_errors_of_sampling": {"electron_barrier_ev": 0.107, "hole_barrier_ev": 0.121, "insulator_gap_ev": 0.163}, "partly_crystallised_but_counted_with_the_rest": {"stacks": "0 of 10", "cells_of_the_glass": "0 of 6"}, "definitions": "The barrier for holes is the channel's valence edge less the insulator's, and that for electrons is the insulator's conduction edge less the channel's. By our own rule, the glass's valence edge passes over one filled level for every 20 anions, which in oxides usually puts it 0.2 to 0.7 eV under the highest, and with nitrogen can put it further. Its conduction edge passes over up to as many empty levels that are spread over fewer than ten atoms.", "run_times": ["r²SCAN and HSE06 on the channel's crystal in our DFT code (4 atoms): 11 s on 16 vCPUs (Intel Xeon).", "melt, quench and vibrations of the glass with PET-MAD, 6 runs (99 atoms): 2,102 to 2,988 s each on 4 vCPUs (AMD EPYC).", "r²SCAN relaxation of the glass in our DFT code, 6 runs (99 atoms): 211 to 707 s each on 16 vCPUs (AMD EPYC, Intel Xeon).", "levels of the glass in our DFT code, once with HSE06 and twice with dielectric-dependent PBE0, 6 runs (99 atoms): 361 to 695 s each on 16 vCPUs (AMD EPYC, Intel Xeon).", "melt and quench of the insulator on the channel with PET-MAD, 10 runs (276 atoms): 835 to 1,958 s each on 16 vCPUs (AMD EPYC, Intel Xeon).", "r²SCAN relaxation of the stack in our DFT code, 10 runs (366 atoms): 348 to 1,530 s each on 16 vCPUs (AMD EPYC, Intel Xeon)."]}